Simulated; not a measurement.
{"formula": "Ti2CoPt9", "space_group": "P4/mmm", "property": "altermagnetism and spin splitting", "method": {"name": "r²SCAN", "program": "dft", "known_error": "Its classing of a given order agreed with a second analysis for all 137 antiferromagnets in our tests, so it is as sure as the calculated order and structure."}, "notes": ["These values belong to the calculated collinear order, which may well not be the real one, and another order would have others.", "In the calculated order, spins are opposed in half of the Co–Co pairs at 3.91 Å and in all at 5.53 Å. The real crystal's pattern can be another.", "The values leave out spin–orbit coupling.", "The remaining notes are on the crystal's structure and ground state.", "r²SCAN can give a metal moments that are too large, or that the real one lacks, and can choose the wrong order."], "caution": "The crystal's structure or ground state is in some doubt; see the notes after the results.", "structure": {"cell": {"a": 3.907, "c": 11.696}, "sites": [["Ti", "2g", 0, 0, 0.3271], ["Co", "1a", 0, 0, 0], ["Pt", "1c", 0.5, 0.5, 0], ["Pt", "2e", 0, 0.5, 0.5], ["Pt", "2h", 0.5, 0.5, 0.3339], ["Pt", "4i", 0, 0.5, 0.1676]], "relaxed_in": "r²SCAN", "starting_structure": "a calculated one from the Alexandria database"}, "values": {"is_altermagnet": false, "largest_spin_moment_within_a_sphere_μB": 2.4}, "ground_state": {"method": "r²SCAN", "program": "dft", "energy_above_hull_meV_per_atom": 0, "magnetic_order": "antiferromagnetic", "kind_of_order_is_decided_in_this_method": false}, "notes_on_the_results": {"notes": ["It isn't an altermagnet, since a translation takes one spin's atoms to the other's, which makes the two spins' bands the same at every k-point. None of the orders that were searched is one.", "The remaining notes are on the crystal's structure and ground state.", "The magnetic order is undecided, since the states that were compared may fill their orbitals differently.", "In its magnetic order, a distortion shifts atoms by up to 0.02 Å, which is averaged out in the structure that is given."]}}